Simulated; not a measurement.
{"material": "amorphous Si₀.₇Ti₀.₃O₂ on 4H-SiC", "family": "amorphous insulators on GaN and silicon carbide", "design": {"channel": "4H-SiC", "host": "Si", "guest": "Ti", "share": 0.3, "nitrogen": 0}, "what": "one cell of amorphous Si₀.₇Ti₀.₃O₂", "formula": "Ti11O74Si26", "method": "Quenched from the melt with the learned potential PET-MAD, which also gave the vibrations, and relaxed with its cell in r²SCAN (our DFT code). The gap with vibrations is from one snapshot, so its difference from the gap at rest is noisy. A gap is at Γ. It passes over one filled level for every 20 anions, and up to as many empty ones that are spread over fewer than ten atoms. The optical permittivity is from r²SCAN in VASP.", "check_against_measurements": {"summary": "Barriers for holes were compared with 18 photoemission values from three groups, mostly of simple oxides on GaN. A change of insulator within one group's values was 0.63 eV off, against 1.03 eV for predicting no change, but among the metal oxides alone it was hardly better than predicting no change. Barriers for electrons failed the same check (1.6 eV off, no better than no change), and oxynitrides, the interface's own dipole and the other properties are unchecked.", "properties": {"barrier for holes": {"bar": "missed, with an error in a change of 0.63 eV, where 0.5 was allowed and predicting no change gives 1.03", "least_change_taken_as_resolved": "0.65 eV"}}, "failed": {"barrier for electrons": "an error in a change of 1.63 eV, against a bar of 0.50 and 1.60 for predicting no change"}}, "known_limit": "Against 12 measured cases on GaN and SiC, ten of this method's conduction edges were within about 0.8 eV, as often high as low. MgO's was about 3 eV too low, and that of an oxide of Al and Ti 1.5 eV too high. So a change in the barrier for electrons between insulators was no better than predicting none.", "caveats": ["By our own rule, a cell is partly crystallised if its cations' strongest Bragg peak is over half a perfect crystal's. Glassy ones have 0.15 to 0.4 of it, and some lie between.", "The hybrid's gaps of these glasses can miss those of real films by about 2 eV either way. Silica's is 9.9 eV against a measured 8.9 (Afanas'ev and Stesmans, 2000), and MgO's barriers on GaN are 2.3 eV for holes and 0.1 for electrons, against a measured 1.2 and 2.8 (Supardan and colleagues, 2019)."], "quench_ps": 14.4, "partly_crystallised": false, "density_g_cm3": 2.348, "optical_permittivity_zz": 2.491, "gap_ev": {"r2scan": 3.81, "hse06": 5.134, "dielectric_dependent_pbe0": 7.501, "dielectric_dependent_pbe0_with_vibrations": 7.442}, "cations": {"Si": {"anions_around": 4.0, "median_bond_angstrom": 1.623}, "Ti": {"anions_around": 5.0, "median_bond_angstrom": 1.847}}, "largest_force_left_ev_angstrom": 0.044, "structure_from_learned_potential": {"lattice_angstrom": [[12.032, 0.0, 0.0], [0.0, 12.032, 0.0], [0.0, 0.0, 12.032]], "sites_fractional": [["Ti", 0.8479, 0.8653, 0.787], ["O", 0.1807, 0.2732, 0.7186], ["O", 0.9471, 0.7826, 0.488], ["Si", 0.8803, 0.9646, 0.151], ["Si", 0.8256, 0.0513, 0.5917], ["Ti", 0.0168, 0.8969, 0.9296], ["O", 0.798, 0.6802, 0.2719], ["Si", 0.2819, 0.9194, 0.9647], ["Si", 0.5729, 0.5287, 0.4656], ["O", 0.3824, 0.4713, 0.2734], ["Si", 0.9264, 0.6756, 0.5626], ["O", 0.3305, 0.7936, 0.983], ["O", 0.6704, 0.5201, 0.5625], ["Si", 0.6745, 0.8336, 0.0963], ["Si", 0.31, 0.2971, 0.7549], ["Si", 0.3696, 0.5165, 0.6296], ["O", 0.5626, 0.0268, 0.7948], ["O", 0.4015, 0.8466, 0.1894], ["Si", 0.4767, 0.7183, 0.6928], ["O", 0.4512, 0.5188, 0.5241], ["O", 0.7593, 0.7346, 0.0588], ["O", 0.2448, 0.5565, 0.5985], ["O", 0.2652, 0.9794, 0.0857], ["Si", 0.8537, 0.2899, 0.7024], ["O", 0.8933, 0.5652, 0.4937], ["O", 0.6196, 0.8049, 0.2151], ["Si", 0.1175, 0.5377, 0.6329], ["O", 0.2878, 0.0095, 0.3025], ["O", 0.7092, 0.54, 0.1269], ["O", 0.3656, 0.3938, 0.6834], ["O", 0.7365, 0.863, 0.4239], ["O", 0.5202, 0.8792, 0.4356], ["O", 0.5912, 0.6457, 0.4049], ["O", 0.6275, 0.4482, 0.9441], ["Ti", 0.5278, 0.181, 0.1161], ["Ti", 0.3939, 0.1487, 0.3582], ["O", 0.0399, 0.2869, 0.2213], ["O", 0.4187, 0.6005, 0.7228], ["O", 0.2063, 0.2755, 0.0761], ["O", 0.8184, 0.6886, 0.646], ["Si", 0.764, 0.1458, 0.2366], ["O", 0.3207, 0.9679, 0.5102], ["O", 0.8664, 0.3657, 0.5907], ["O", 0.8283, 0.2375, 0.312], ["Ti", 0.4131, 0.731, 0.0914], ["Si", 0.7345, 0.4438, 0.8609], ["O", 0.1658, 0.92, 0.9003], ["O", 0.475, 0.7981, 0.7989], ["O", 0.6685, 0.2046, 0.1625], ["O", 0.3079, 0.6392, 0.1533], ["Si", 0.1151, 0.3555, 0.1351], ["O", 0.7066, 0.8422, 0.8344], ["O", 0.5476, 0.4088, 0.1442], ["Si", 0.3008, 0.508, 0.1731], ["O", 0.9118, 0.9802, 0.8647], ["O", 0.9075, 0.0423, 0.4837], ["Ti", 0.4689, 0.1086, 0.8758], ["O", 0.3123, 0.2237, 0.4357], ["O", 0.697, 0.0522, 0.5567], ["O", 0.8664, 0.3856, 0.1588], ["O", 0.5671, 0.85, 0.0153], ["O", 0.4476, 0.0667, 0.1855], ["O", 0.175, 0.4609, 0.1945], ["Si", 0.3141, 0.3243, 0.0091], ["O", 0.4162, 0.2402, 0.0058], ["O", 0.0417, 0.6484, 0.6297], ["O", 0.9417, 0.399, 0.3766], ["O", 0.7053, 0.054, 0.3126], ["O", 0.3019, 0.8085, 0.3983], ["Si", 0.9178, 0.3254, 0.2685], ["Si", 0.7988, 0.6386, 0.1449], ["Si", 0.2378, 0.9299, 0.4066], ["Ti", 0.571, 0.8905, 0.864], ["O", 0.9792, 0.9185, 0.0733], ["O", 0.8462, 0.1619, 0.6672], ["Si", 0.3528, 0.9704, 0.1868], ["Ti", 0.0991, 0.3536, 0.8175], ["O", 0.7242, 0.5476, 0.7763], ["Si", 0.9121, 0.4584, 0.0551], ["O", 0.4082, 0.7735, 0.5924], ["Si", 0.494, 0.3947, 0.2689], ["O", 0.8448, 0.45, 0.9398], ["O", 0.4615, 0.2642, 0.2605], ["O", 0.3783, 0.9918, 0.9041], ["Si", 0.3998, 0.8541, 0.4862], ["O", 0.9166, 0.5857, 0.0998], ["O", 0.5146, 0.6142, 0.0564], ["Si", 0.9385, 0.4391, 0.5028], ["O", 0.5669, 0.105, 0.9948], ["O", 0.3937, 0.1984, 0.7744], ["O", 0.5155, 0.1007, 0.4331], ["O", 0.1062, 0.9341, 0.4095], ["O", 0.5743, 0.4295, 0.3718], ["O", 0.1108, 0.4886, 0.7612], ["O", 0.7566, 0.9387, 0.1017], ["Ti", 0.6281, 0.0008, 0.4332], ["O", 0.9098, 0.9119, 0.2718], ["O", 0.8534, 0.937, 0.6571], ["O", 0.0642, 0.4449, 0.5516], ["Si", 0.5959, 0.5071, 0.0642], ["Ti", 0.9518, 0.915, 0.4147], ["Si", 0.7055, 0.6104, 0.6588], ["O", 0.3398, 0.4455, 0.0582], ["O", 0.0382, 0.4042, 0.0279], ["O", 0.2671, 0.3455, 0.8817], ["O", 0.965, 0.3056, 0.7808], ["O", 0.9592, 0.7812, 0.8515], ["O", 0.7515, 0.334, 0.7815], ["O", 0.6054, 0.6987, 0.6603], ["O", 0.8689, 0.0984, 0.163], ["Ti", 0.681, 0.7548, 0.3446]]}, "structure_after_r2scan": {"lattice_angstrom": [[11.798, 0.073, 0.132], [0.073, 12.223, -0.122], [0.132, -0.122, 11.972]], "sites_fractional": [["Ti", 0.8446, 0.8752, 0.7817], ["O", 0.184, 0.2812, 0.719], ["O", 0.946, 0.7732, 0.4822], ["Si", 0.881, 0.9585, 0.1484], ["Si", 0.8192, 0.0537, 0.5857], ["Ti", 0.019, 0.9026, 0.9188], ["O", 0.8081, 0.6802, 0.2675], ["Si", 0.2826, 0.9207, 0.9677], ["Si", 0.5769, 0.531, 0.4677], ["O", 0.3772, 0.4734, 0.2755], ["Si", 0.9271, 0.6709, 0.5592], ["O", 0.3258, 0.795, 0.9863], ["O", 0.673, 0.5187, 0.5649], ["Si", 0.6745, 0.8293, 0.0983], ["Si", 0.3152, 0.301, 0.7544], ["Si", 0.3725, 0.5182, 0.638], ["O", 0.5641, 0.0272, 0.7912], ["O", 0.4, 0.8503, 0.192], ["Si", 0.4723, 0.7192, 0.6997], ["O", 0.4533, 0.5275, 0.5295], ["O", 0.7641, 0.7333, 0.0564], ["O", 0.2449, 0.5519, 0.6079], ["O", 0.2583, 0.979, 0.0905], ["Si", 0.852, 0.2886, 0.6986], ["O", 0.8956, 0.5595, 0.492], ["O", 0.6235, 0.8021, 0.2209], ["Si", 0.1143, 0.5343, 0.6383], ["O", 0.2834, 0.0079, 0.3117], ["O", 0.7152, 0.5424, 0.1229], ["O", 0.3771, 0.3958, 0.6871], ["O", 0.7458, 0.8667, 0.4212], ["O", 0.52, 0.8791, 0.4459], ["O", 0.6018, 0.6452, 0.4089], ["O", 0.6248, 0.4517, 0.9439], ["Ti", 0.5286, 0.1749, 0.1135], ["Ti", 0.3871, 0.1558, 0.3545], ["O", 0.0438, 0.2824, 0.2133], ["O", 0.4142, 0.6043, 0.7332], ["O", 0.2201, 0.2769, 0.0764], ["O", 0.8166, 0.6881, 0.6437], ["Si", 0.7651, 0.143, 0.2349], ["O", 0.3101, 0.9609, 0.5224], ["O", 0.8657, 0.3627, 0.588], ["O", 0.8278, 0.238, 0.3059], ["Ti", 0.409, 0.7329, 0.0942], ["Si", 0.7345, 0.4436, 0.8595], ["O", 0.1714, 0.928, 0.8942], ["O", 0.4716, 0.804, 0.8036], ["O", 0.6707, 0.2005, 0.1573], ["O", 0.3038, 0.6413, 0.1568], ["Si", 0.1196, 0.3536, 0.1299], ["O", 0.7038, 0.8496, 0.8386], ["O", 0.5516, 0.4166, 0.1483], ["Si", 0.2989, 0.5117, 0.1734], ["O", 0.9104, 0.9869, 0.8599], ["O", 0.8995, 0.041, 0.4739], ["Ti", 0.47, 0.1094, 0.8726], ["O", 0.3007, 0.2265, 0.4361], ["O", 0.6868, 0.055, 0.5563], ["O", 0.871, 0.3883, 0.1584], ["O", 0.5638, 0.8444, 0.0212], ["O", 0.4378, 0.0708, 0.1863], ["O", 0.1708, 0.4624, 0.1889], ["Si", 0.3251, 0.3305, 0.0065], ["O", 0.4311, 0.2471, 0.0008], ["O", 0.0406, 0.6454, 0.6299], ["O", 0.9473, 0.3923, 0.3757], ["O", 0.7022, 0.056, 0.3116], ["O", 0.3025, 0.8081, 0.4008], ["Si", 0.9203, 0.3235, 0.2651], ["Si", 0.8065, 0.6384, 0.139], ["Si", 0.2323, 0.9263, 0.414], ["Ti", 0.5641, 0.8965, 0.8722], ["O", 0.9799, 0.9122, 0.0644], ["O", 0.8424, 0.1625, 0.662], ["Si", 0.3466, 0.9714, 0.1915], ["Ti", 0.0948, 0.3558, 0.8211], ["O", 0.7304, 0.5468, 0.7774], ["Si", 0.9156, 0.4548, 0.0508], ["O", 0.4042, 0.771, 0.5983], ["Si", 0.4924, 0.3979, 0.2703], ["O", 0.8469, 0.4444, 0.9369], ["O", 0.4612, 0.2686, 0.2598], ["O", 0.3862, 0.9898, 0.912], ["Si", 0.3955, 0.852, 0.4943], ["O", 0.9254, 0.582, 0.0908], ["O", 0.5162, 0.6191, 0.061], ["Si", 0.9412, 0.435, 0.5022], ["O", 0.5669, 0.0917, 0.9953], ["O", 0.3941, 0.1975, 0.7722], ["O", 0.504, 0.0974, 0.4304], ["O", 0.0983, 0.9281, 0.414], ["O", 0.5731, 0.4315, 0.3737], ["O", 0.1005, 0.4894, 0.7675], ["O", 0.7545, 0.9349, 0.1017], ["Ti", 0.6208, 0.0015, 0.4323], ["O", 0.9122, 0.9037, 0.2658], ["O", 0.8488, 0.9413, 0.6497], ["O", 0.0664, 0.4413, 0.5547], ["Si", 0.597, 0.5116, 0.0664], ["Ti", 0.9392, 0.9068, 0.4132], ["Si", 0.7063, 0.6086, 0.6618], ["O", 0.3467, 0.4503, 0.0578], ["O", 0.0436, 0.3958, 0.0188], ["O", 0.2734, 0.3501, 0.8821], ["O", 0.9639, 0.302, 0.7778], ["O", 0.9603, 0.7916, 0.8376], ["O", 0.7465, 0.334, 0.7791], ["O", 0.6035, 0.6955, 0.668], ["O", 0.8724, 0.0905, 0.162], ["Ti", 0.6911, 0.7531, 0.3465]]}, "run_times": ["r²SCAN and HSE06 on the channel's crystal in our DFT code (8 atoms): 8 s on 16 vCPUs (Intel Xeon).", "melt, quench and vibrations of the glass with PET-MAD, 6 runs (111 atoms): 951 to 2,157 s each on 4 vCPUs (AMD EPYC, Intel Xeon).", "r²SCAN relaxation of the glass in our DFT code, 6 runs (111 atoms): 108 to 285 s each on 16 vCPUs (AMD EPYC).", "levels of the glass in our DFT code, once with HSE06 and twice with dielectric-dependent PBE0, 6 runs (111 atoms): 272 to 908 s each on 16 vCPUs (AMD EPYC, Intel Xeon).", "melt and quench of the insulator on the channel with PET-MAD, 10 runs (282 atoms): 1,135 to 5,177 s each on 16 vCPUs (AMD EPYC).", "r²SCAN relaxation of the stack in our DFT code, 10 runs (378 atoms): 194 to 346 s each on 16 vCPUs (AMD EPYC, Intel Xeon)."]}